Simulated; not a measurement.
{"formula": "CuSe", "space_group": "P6_3/mmc", "property": "the band gap in LAK, TASK, mTASK or HLE17, semilocal stand-ins for a hybrid", "method": {"name": "a meta-GGA made for gaps, starting from the crystal as relaxed in r²SCAN", "program": "VASP 6.6.1", "settings": {"functional": "HLE17"}, "run_in": "HLE17", "in_general": "Each meta-GGA is self-consistent on the ground state's structure and magnetic order, without spin–orbit coupling. Against measured gaps, our mean signed errors for s–p semiconductors and for insulators over 4.5 eV were: TASK +0.1 and −0.5 eV, mTASK +0.4 and +0.5, LAK −0.2 and −2.4, HLE17 −0.3 and −1.7, and r²SCAN −0.6 and −2.5. All were low for oxides with empty d shells, and TASK averaged −0.7 in oxides and fluorides. VASP gives the levels, and our own scripts find the band edges. Any check in GPAW calls Libxc through a wrapper of our own for LAK and HLE17, and makes some of its PAW files afresh.", "caveats": ["HLE17's authors scaled its exchange and correlation empirically, partly to match semiconductors' measured band gaps, and this crystal may have been among those used."]}, "structure": {"cell": {"a": 3.985, "c": 17.352}, "sites": [["Cu", "2c", "1/3", "2/3", 0.25], ["Cu", "4f", "1/3", "2/3", 0.6078], ["Se", "2d", "1/3", "2/3", 0.75], ["Se", "4e", 0, 0, 0.0693]], "relaxed_in": "r²SCAN", "starting_structure": "a calculated one from the Materials Project"}, "values": {"band_gap_in_HLE17_in_eV": 0, "excess_of_the_least_direct_gap_over_the_band_gap_in_HLE17_in_eV": null}, "notes_on_the_results": {"notes": ["Band gap in HLE17, by VASP, on the structure that r²SCAN gave: none, so it is a metal. It was run without spin, as the ground state has no moments, so a gap that needs moments, as a Mott insulator's does, would be missed.", "Band gap in r²SCAN itself, by our DFT code in the ground state: none, so it is a metal."]}, "run_times": {"this_calculation": ["VASP, HLE17 ground state and band-edge search (12 atoms, 128 k-points): 7.9 min on 16 vCPUs (Intel Xeon)."]}}